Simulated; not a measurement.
{"formula": "LaHfZn2", "space_group": "P4/mmm", "property": "relaxed structure and formation energy", "method": {"name": "r²SCAN", "program": "dft", "known_error": "On alloys and other crystals with few anions or none in our tests, it missed measured formation enthalpies by 0.05 eV per atom and volumes by 1.5% on average. Its competing phases and elements may have used any of our builds. Put on one zero, their energies agreed within 0.13 meV per atom in nine of ten, but about one magnetic run in fifty ended in another state."}, "notes": ["The values with spin–orbit coupling rest on a further run, with no atom moved. All the others leave it out.", "The hull is built from a list of measured and predicted phases of these elements, in the same method. Most of those were relaxed by a learned potential and then loosely by DFT, which in a few left the potential's cell as it was.", "In our tests the cohesive energies of 22 transition metals missed by 0.4 eV per atom on average, and a compound carries its elements' errors in proportion.", "The states at the Fermi level are averaged over about 0.1 eV.", "The formation energy is relative to double hcp La, hcp Hf and hcp Zn.", "Our list of phases has no other structure of this formula, so none was compared."], "caution": "Some of these results are doubtful; see the notes after them.", "values": {"formation_energy_eV_per_atom": -0.222, "energy_above_hull_meV_per_atom": 86, "cohesive_energy_eV_per_atom": 3.53, "band_gap_eV": 0.0, "states_at_fermi_level_per_eV_per_atom": 0.7, "unenhanced_sommerfeld_coefficient_mJ_per_K2_per_mol_of_atoms": 1.64, "density_g_per_cm3": 8.66, "volume_Å3_per_atom": 21.48, "magnetic_order": "none", "list_of_orders": [{"order": "parallel spins", "energy_meV_per_magnetic_atom": -1.4}, {"order": "no moments", "energy_meV_per_magnetic_atom": 0}], "formation_energy_with_spin_orbit_eV_per_atom": -0.223, "band_gap_with_spin_orbit_eV": 0.0, "states_at_fermi_level_with_spin_orbit_per_eV_per_atom": 0.7, "dimensions_of_bonding": 3, "is_polar": false, "nearest_neighbours_Å": {"Hf–Zn": 2.83, "La–Zn": 3.27}, "neighbours": {"La": "8 Zn at 3.27 Å, 4 La at 3.43 Å and 2 Hf at 3.64 Å", "Hf": "8 Zn at 2.83 Å, 4 Hf at 3.43 Å and 2 La at 3.64 Å", "Zn": "4 Hf at 2.83 Å, 1 Zn at 2.91 Å and 4 La at 3.27 Å"}, "lowest_mixture_of_other_formulas": [{"formula": "Hf2Zn", "space_group": "I4/mmm", "share_of_atoms": 0.375, "formation_energy_eV_per_atom": -0.202, "structure_is_from": "the Materials Project"}, {"formula": "LaZn2", "space_group": "Imma", "share_of_atoms": 0.375, "formation_energy_eV_per_atom": -0.4, "structure_is_from": "the Materials Project"}, {"formula": "LaZn", "space_group": "Pm-3m", "share_of_atoms": 0.25, "formation_energy_eV_per_atom": -0.329, "structure_is_from": "the Materials Project"}], "energy_above_that_mixture_meV_per_atom": 86}, "structure": {"cell": {"a": 3.435, "c": 7.284}, "sites": [["La", "1a", 0, 0, 0], ["Hf", "1b", 0, 0, 0.5], ["Zn", "2h", 0.5, 0.5, 0.3004]], "relaxed_in": "r²SCAN", "before_relaxation": {"source": "a calculated one from the Alexandria database", "space_group": "P4/mmm", "cell": {"a": 3.466, "c": 7.261}, "sites": [["La", "1a", 0, 0, 0], ["Hf", "1b", 0, 0, 0.5], ["Zn", "2h", 0.5, 0.5, 0.2983]]}}, "notes_on_the_results": {"notes": ["DFT reaches this structure both by itself and after a learned potential has taken the relaxation's first steps. No distortion of lower symmetry was looked for, except any that an order of spins or orbitals brings, so the crystal may be unstable against one.", "This is the lowest state found from seven collinear starts. The list's distances and energies, per La, are from rougher runs with fewer k-points, on the structure relaxed from parallel spins. The differences below zero are too small for those runs to tell, and the lowest had no final run."]}, "run_times": {"relaxation_and_ground_state": ["The learned potential PET-MAD, first guess at the structure, which DFT may not use (4 atoms): 10 s on 4 vCPUs (AMD EPYC).", "r²SCAN single point, 11 runs: from 8 s (4 atoms, 384 k-points, light settings) to 31 s (8 atoms, 200 k-points, spin-polarised, light settings) on 4 vCPUs, summing to 2.6 min.", "r²SCAN relaxation, 5 runs (4 atoms, spin-polarised): from 16 s (192 k-points, 4 steps) to 37 s (432 k-points, 7 steps) on 4 vCPUs, summing to 2.2 min.", "r²SCAN relaxation (4 atoms, 2,352 k-points, 4 steps): 15 s on 16 vCPUs (Intel Xeon).", "r²SCAN single point with band energies (4 atoms, 512 k-points, bands at 228 k-points): 10 s on 4 vCPUs (AMD EPYC).", "r²SCAN single point with density of states (4 atoms, 1,600 k-points): 15 s on 4 vCPUs (Intel Xeon).", "r²SCAN+SOC single point with density of states (4 atoms, 1,600 k-points): 16 s on 16 vCPUs (Intel Xeon).", "Together these used 30 vCPU-minutes."]}}